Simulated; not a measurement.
{"formula": "V3AuN", "space_group": "Cmmm", "property": "plasma frequency and Fermi velocity", "method": {"name": "r²SCAN", "program": "The DFT code and BoltzTraP2 26.3.1", "known_error": "In our tests on 28 metals, its plasma frequencies missed the measured ones by 13% in the median and were mostly too high, most of all in the magnets Fe and FeSn, at 1.7 and 2.6 times the measured."}, "notes": ["BoltzTraP2 interpolated the bands from 1024 irreducible k-points. The sums over the Fermi surface are at 300 K, without spin–orbit coupling. The plasma frequency is Drude's, unscreened. All electrons are taken to have one mean free path λ, which isn't calculated. Correlations that make electrons heavier are left out.", "These are the figures of the magnetic order that is given, and can change much with that order.", "The remaining notes are on the crystal's structure and ground state.", "A non-collinear magnetic order, of which none was calculated, may be lower.", "r²SCAN can give a metal moments that are too large, or that the real one lacks, and can choose the wrong order."], "caution": "The crystal's structure or ground state is in some doubt; see the notes after the results.", "structure": {"cell": {"a": 5.582, "b": 11.411, "c": 3.987}, "sites": [["V", "4e", 0.25, 0.25, 0], ["V", "4g", 0.2415, 0, 0], ["V", "4j", 0, 0.1276, 0.5], ["Au", "4j", 0, 0.3738, 0.5], ["N", "4i", 0, 0.126, 0]], "relaxed_in": "r²SCAN", "starting_structure": "a calculated one from the Alexandria database"}, "values": {"plasma_frequency_eV": 2.15, "rms_fermi_velocity_1e5_m_per_s": 1.74, "resistivity_times_mean_free_path_1e-16_ohm_m2": 19.5, "lowest_plasma_frequency_eV": 1.57, "highest_plasma_frequency_eV": 2.67, "resistivity_times_mean_free_path_along_best_axis_1e-16_ohm_m2": 13.1, "resistivity_times_mean_free_path_along_worst_axis_1e-16_ohm_m2": 35.0}, "ground_state": {"method": "r²SCAN", "program": "dft", "energy_above_hull_meV_per_atom": 33, "magnetic_order": "antiferromagnetic"}, "notes_on_the_results": {"notes": ["The plasma frequency is 2.67 eV along a, 2.08 along b and 1.57 along c, with a root mean square of 2.15. On their own k-mesh, these sums have 0.74 states per eV and atom at the Fermi level.", "The resistivity times λ is 13.1 × 10⁻¹⁶ Ω m² along a, 20.4 along b and 35.0 along c, with a harmonic mean of 19.5.", "The remaining notes are on the crystal's structure and ground state.", "The crystal lies 33 meV per atom above another structure of this formula, one from our own calculations in space group Pm-3m."]}, "run_times": {"this_property": ["r²SCAN single point with band energies, 8 runs (20 atoms, 500 k-points, spin-polarised): from 46 s (bands at 54 k-points) to 2.9 min (bands at 512 k-points) on 16 vCPUs (AMD EPYC), summing to 16 min.", "BoltzTraP2, band interpolation and Boltzmann transport, 4 runs (20 atoms, 18 bands): from 6 s (144 irreducible k-points) to 12 s (1,024 irreducible k-points) on 4 vCPUs, summing to 33 s.", "Together these used 4.4 vCPU-hours."]}}